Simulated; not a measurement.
{"formula": "TiNb3N4", "space_group": "Pm-3m", "property": "vacancy", "of": {"defect": "Ti vacancy", "charge": 0}, "method": {"name": "r²SCAN supercell, relaxed in a fixed cell", "program": "dft", "known_error": "In 25 pure metals the vacancy's energy was 0.3 eV from the measured one on average and up to 1.1 eV off; no alloy or metallic compound was checked, and of magnetic compounds only two oxides, whose O vacancies were 0.3 and 0.9 eV too high."}, "structure": {"cell": {"a": 4.373}, "sites": [["Ti", "1a", 0, 0, 0], ["Nb", "3c", 0, 0.5, 0.5], ["N", "1b", 0.5, 0.5, 0.5], ["N", "3d", 0.5, 0, 0]], "relaxed_in": "r²SCAN", "starting_structure": "an ordered model of a disordered alloy, made by putting other elements into a structure from the Materials Project or the Crystallography Open Database and relaxing it with the learned potential PET-OMat"}, "values": {"formation_energy_with_its_atom_put_in_its_element_eV": null, "element_as": null, "change_of_net_moment_muB": null}, "ground_state": {"method": "r²SCAN", "program": "dft", "energy_above_hull_meV_per_atom": 178, "magnetic_order": "none"}, "notes_on_the_results": {"notes": ["Its energy isn't settled. The crystal itself has a lower form, into which the defect lets it relax. With the atom put back, the supercell of 72 atoms relaxes to 8 meV per atom under the crystal, or 0.55 eV in all. There N has moved furthest, by 0.20 Å, and to within 0.1 Å the space group is R-3. In a metal, so small a gain may come from the sampling of k-points. In a supercell of 72 atoms that repeats every 9.8 Å, the calculation gave 1.50 eV for the vacancy, against ω-Ti (space group P6/mmm, lower in r²SCAN than its usual form). The vacancy is set against the supercell relaxed without it, which lies 0.55 eV under the undistorted crystal. A lone vacancy's energy in this crystal may be very different, so nothing here counts as a value. A learned potential (PET-OMat) finds the crystal itself ready to distort, as DFT does, so DFT started from the undistorted crystal. Other minima weren't looked for, and one may be lower."]}, "run_times": {"this_property": ["The learned potential PET-OMat, relaxations of a supercell with a vacancy (71 atoms, 1 defect position): 19 s on 16 vCPUs (Intel Xeon).", "r²SCAN relaxation in a fixed cell, 2 runs (3×3×3 k-mesh): 34 s (72 atoms, 7 steps) and 50 s (71 atoms, 12 steps) on 16 vCPUs (AMD EPYC).", "r²SCAN single point, 5 runs: from 26 s (71 atoms, 3×3×3 k-mesh, spin-polarised) to 85 s (72 atoms, 6×6×6 k-mesh) on 16 vCPUs, summing to 4.2 min.", "r²SCAN single point (8 atoms, 243 k-points): 19 s on 4 vCPUs (Intel Xeon 6975P-C).", "Together these used 97 vCPU-minutes.", "Its runs, timed or not, include those on the perfect crystal, but not any shared ones behind its element's energy."]}}